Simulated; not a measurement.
{"formula": "C14H10O4Sn", "space_group": "P-1", "property": "band gap", "method": {"name": "HSE06, without phonons or spin–orbit coupling, but for the values that name the coupling", "program": "dft", "known_error": ""}, "notes": ["HSE06's band edges were sought on its k-mesh, at points where the ground state's bands lie at or near their edges, and where its own levels pointed to a narrower gap. So a place that symmetry doesn't fix is usually taken from those bands, and is only rough.", "The change that spin–orbit coupling makes to the gap is from HSE06 made self-consistent with it.", "Coordinates of k are in the reciprocal axes of the conventional cell."], "structure": {"cell": {"a": 7.422, "b": 7.412, "c": 11.767, "alpha": 78.84, "beta": 85.41, "gamma": 74.39}, "sites": [["Sn", "2i", 0.0998, 0.0662, 0.2827], ["H", "2i", 0.0603, 0.2973, 0.543], ["H", "2i", 0.0871, 0.5077, 0.1712], ["H", "2i", 0.1314, 0.4783, 0.3661], ["H", "2i", 0.2027, 0.3723, 0.0106], ["H", "2i", 0.2602, 0.117, 0.6882], ["H", "2i", 0.281, 0.6473, 0.6314], ["H", "2i", 0.3513, 0.4974, 0.8424], ["H", "2i", 0.3616, 0.0323, 0.9094], ["H", "2i", 0.4267, 0.7944, 0.8014], ["H", "2i", 0.425, 0.4997, 0.2903], ["C", "2i", 0.1522, 0.5944, 0.1038], ["C", "2i", 0.1517, 0.7698, 0.1317], ["C", "2i", 0.2072, 0.292, 0.5247], ["C", "2i", 0.2201, 0.5143, 0.0064], ["C", "2i", 0.2207, 0.9214, 0.0562], ["C", "2i", 0.2486, 0.3952, 0.419], ["C", "2i", 0.3085, 0.5882, 0.9072], ["C", "2i", 0.313, 0.9073, 0.9475], ["C", "2i", 0.3268, 0.1809, 0.611], ["C", "2i", 0.3482, 0.8011, 0.4735], ["C", "2i", 0.3512, 0.7636, 0.8827], ["C", "2i", 0.4006, 0.6785, 0.5797], ["C", "2i", 0.425, 0.4075, 0.3743], ["C", "2i", 0.4779, 0.8654, 0.3837], ["O", "2i", 0.0839, 0.8052, 0.2323], ["O", "2i", 0.1744, 0.8625, 0.4505], ["O", "2i", 0.1952, 0.0759, 0.0955], ["O", "2i", 0.4013, 0.9747, 0.2913]], "relaxed_in": "r²SCAN+rVV10", "starting_structure": "a measured one from the Crystallography Open Database"}, "values": {"band_gap_eV": 3.01, "gap_type": "indirect, but nearly direct", "valence_top_at": "near k = (0.45, 0.24, 0.48)", "conduction_bottom_at": "zone-boundary point k = (0.5, 0, 0.5)", "least_direct_gap_eV": 3.03, "least_direct_gap_at": "zone-boundary point k = (0.5, 0, 0.5)", "band_gap_with_spin_orbit_eV": 3.01, "least_direct_gap_with_spin_orbit_eV": 3.02}, "ground_state": {"method": "r²SCAN+rVV10", "program": "dft", "energy_above_hull_meV_per_atom": 261, "band_gap_eV": 2.35, "band_gap_with_spin_orbit_eV": 2.35, "magnetic_order": "none"}, "notes_on_the_results": {"notes": ["At their nearest, the two edges' k-points lie 0.24 Å⁻¹ apart."]}, "run_times": {"this_property": ["HSE06 single point with band energies (58 atoms, 18 k-points, bands at 7 k-points): 51 s on 32 vCPUs (Intel Xeon).", "HSE06 single point with band energies (58 atoms, 8 k-points, bands at 2 k-points): 67 s on 16 vCPUs (Intel Xeon).", "HSE06+SOC single point with band energies (58 atoms, 8 k-points, bands at 2 k-points): 5.0 min on 32 vCPUs (Intel Xeon).", "Together these used 3.4 vCPU-hours."]}}